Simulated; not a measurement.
{"formula": "La2AgAu3Si4", "space_group": "P-4m2", "property": "plasma frequency and Fermi velocity", "method": {"name": "r²SCAN", "program": "The DFT code and BoltzTraP2 26.3.1", "known_error": "In our tests on 28 metals, its plasma frequencies missed the measured ones by 13% in the median and were mostly too high, most of all in the magnets Fe and FeSn, at 1.7 and 2.6 times the measured."}, "notes": ["BoltzTraP2 interpolated the bands from 1672 irreducible k-points. The sums over the Fermi surface are at 300 K, without spin–orbit coupling. The plasma frequency is Drude's, unscreened. All electrons are taken to have one mean free path λ, which isn't calculated. Correlations that make electrons heavier are left out."], "values": {"plasma_frequency_eV": 4.04, "rms_fermi_velocity_1e5_m_per_s": 6.49, "resistivity_times_mean_free_path_1e-16_ohm_m2": 21.4, "lowest_plasma_frequency_eV": 2.97, "highest_plasma_frequency_eV": 4.47, "resistivity_times_mean_free_path_along_best_axis_1e-16_ohm_m2": 17.7, "resistivity_times_mean_free_path_along_worst_axis_1e-16_ohm_m2": 37.2}, "structure": {"cell": {"a": 4.399, "c": 10.225}, "sites": [["La", "2g", 0, 0.5, 0.2537], ["Ag", "1a", 0, 0, 0], ["Au", "1b", 0.5, 0.5, 0], ["Au", "2g", 0, 0.5, 0.6215], ["Si", "1c", 0.5, 0.5, 0.5], ["Si", "1d", 0, 0, 0.5], ["Si", "2g", 0, 0.5, 0.8647]], "relaxed_in": "r²SCAN", "starting_structure": "a calculated one from the Alexandria database"}, "ground_state": {"method": "r²SCAN", "program": "dft", "energy_above_hull_meV_per_atom": 38, "magnetic_order": "none"}, "notes_on_the_results": {"notes": ["The plasma frequency is 4.47 eV in the ab plane and 2.97 along c, with a root mean square of 4.04. On their own k-mesh, these sums have 0.29 states per eV and atom at the Fermi level.", "The resistivity times λ is 17.7 × 10⁻¹⁶ Ω m² in the ab plane and 37.2 along c, with a harmonic mean of 21.4."]}, "run_times": {"this_property": ["r²SCAN single point with band energies (10 atoms, 256 k-points, bands at 50 k-points): 25 s on 4 vCPUs (AMD EPYC).", "r²SCAN single point with band energies, 9 runs (10 atoms, 256 k-points): from 13 s (bands at 115 k-points) to 35 s (bands at 836 k-points) on 16 vCPUs (AMD EPYC), summing to 3.5 min.", "BoltzTraP2, band interpolation and Boltzmann transport, 5 runs (10 atoms, 4 bands): from 4 s (50 irreducible k-points) to 32 s (1,672 irreducible k-points) on 4 vCPUs (AMD EPYC), summing to 59 s.", "Together these used 62 vCPU-minutes."]}}